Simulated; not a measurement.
{"formula": "CsTiSe3", "space_group": "P-1", "property": "electric field gradients and quadrupole couplings", "method": {"name": "r²SCAN+rVV10", "program": "dft", "known_error": "In our tests on 74 crystals, 83 quadrupole couplings of various elements lay typically 10% from the measured ones, and within 25% four times in five, though small ones can be far off."}, "notes": ["The gradients are for atoms at rest. Vzz is the tensor's principal value of largest size. A coupling is the size of eQVzz/h, for the isotope's tabulated quadrupole moment Q (Stone, IAEA, INDC(NDS)-0833, 2021). A site's number counts its element's sites in the structure's order."], "caution": "The crystal's structure or ground state is in some doubt; see the notes after the results.", "values": {"sites": {"Cs": {"Vzz_1e21_V_per_m2": 6.12, "asymmetry": 0.23, "isotope": "133Cs", "quadrupole_coupling_size_MHz": 0.508, "highest_NQR_line_MHz": 0.108}, "Ti": {"Vzz_1e21_V_per_m2": 2.11, "asymmetry": 0.7, "Vzz_axis": "at 24° to its shortest bond (to Se)", "isotope": "49Ti", "quadrupole_coupling_size_MHz": 12.6, "highest_NQR_line_MHz": 2.56}, "Se1": {"Vzz_1e21_V_per_m2": 48.9, "asymmetry": 0.2}, "Se2": {"Vzz_1e21_V_per_m2": 4.02, "asymmetry": 0.54}, "Se3": {"Vzz_1e21_V_per_m2": 5.92, "asymmetry": 0.17}}}, "structure": {"cell": {"a": 6.605, "b": 6.875, "c": 8.066, "alpha": 91.42, "beta": 114.04, "gamma": 110.29}, "sites": [["Cs", "2i", 0.2246, 0.163, 0.3858], ["Ti", "2i", 0.2227, 0.507, 0.9326], ["Se", "2i", 0.1944, 0.6066, 0.6269], ["Se", "2i", 0.219, 0.6789, 0.2014], ["Se", "2i", 0.3507, 0.2177, 0.9789]], "relaxed_in": "r²SCAN+rVV10", "starting_structure": "a guess, made by putting other elements into another crystal's structure, and relaxing or resizing it with learned potentials"}, "ground_state": {"method": "r²SCAN+rVV10", "program": "dft", "energy_above_hull_meV_per_atom": 10, "magnetic_order": "none"}, "notes_on_the_results": {"notes": ["The remaining notes are on the crystal's structure and ground state.", "The crystal's relaxation moved far from the starting structure.", "At its size, the gap in r²SCAN+rVV10 is typically 20 to 40% too narrow, by our tests, and can be under half the real one."]}, "run_times": {"this_property": ["r²SCAN+rVV10 single point with electric field gradients (10 atoms, 144 k-points): 20 s on 16 vCPUs (Intel Xeon)."]}}